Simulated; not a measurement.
{"formula": "Ba2NpCl8", "space_group": "C2/m", "property": "refractive index and optical absorption", "method": {"name": "r²SCAN+rVV10 by independent particles, moved to HSE06's gap, without excitons, local fields, phonons or spin–orbit coupling", "program": "dft", "known_error": "We have no test on magnets, and in our tests on 54 other crystals with direct gaps over 1.2 eV, it missed the refractive index measured below the gap by 3% on average."}, "notes": ["In a magnet one shift for all transitions is crude, and those within an ion's own shell, which colour many such crystals, are missing. With Np, spin–orbit coupling could lower the edge by anything from almost nothing to about 1.2 eV, and no value from this spectrum is corrected for that. If p, d or f levels of Np form a band edge, spin–orbit coupling mixes them, which can brighten a weak or forbidden transition, though not one that parity forbids, and can shrink the spread between polarisations. r²SCAN+rVV10 misplaces the f levels of Np, so the transitions from or to them are unreliable.", "Spin–orbit coupling, which is left out, splits a partly filled f shell, and may change the gap and this spectrum markedly.", "The onsets share the error of HSE06's gap. We have no test on such magnets, and in our tests on four magnetic dioxides of actinides HSE06 missed the measured gap by 0.3 eV on average.", "Coordinates of k are in the reciprocal axes of the conventional cell.", "The remaining notes are on the crystal's structure and ground state.", "A partly filled 5f shell has several states in r²SCAN, and a calculation can end in one that is up to 0.1 eV per atom above the lowest, with another gap and another ranking of the magnetic orders.", "The ground state's moments on neptunium are the spins alone, without the orbital moments that spin–orbit coupling brings. The real moments on neptunium, and their order, may be quite different, or they may vanish.", "r²SCAN puts the filled 5f levels of neptunium too high and the empty ones too low, so the real gap may be much wider than r²SCAN's, as it was by 1.5 to 2 eV in our tests of three dioxides.", "r²SCAN+rVV10 can choose the wrong magnetic order, or give one to a crystal that really has none."], "caution": "The crystal's structure or ground state is in some doubt; see the notes after the results.", "structure": {"cell": {"a": 19.536, "b": 4.902, "c": 6.411, "beta": 105.4}, "sites": [["Ba", "4i", 0.3282, 0, 0.3155], ["Np", "2a", 0, 0, 0], ["Cl", "4i", 0.0861, 0, 0.3996], ["Cl", "4i", 0.13, 0, 0.944], ["Cl", "4i", 0.2734, 0, 0.7367], ["Cl", "4i", 0.4804, 0, 0.2135]], "relaxed_in": "r²SCAN+rVV10", "starting_structure": "a calculated one from the Alexandria database"}, "values": {"refractive_index_at_long_wavelengths": 1.9, "electronic_permittivity": 3.63, "refractive_index_at_589_nm": 1.97, "refractive_index_at_589_nm_by_polarisation": {"along b": 1.94, "at 6° from c": 1.96, "nearly perpendicular to the bc plane": 2.0}, "birefringence_at_long_wavelengths": 0.033, "birefringence_at_589_nm": 0.052, "abbe_number": 15, "onset_of_direct_absorption_at_1_per_μm_eV": 2.87, "onset_above_band_gap_eV": 0.11, "onset_of_direct_absorption_at_10_per_μm_eV": 3.77, "direct_absorption_at_589_nm_per_μm": 0, "efficiency_of_an_ideal_solar_cell_0.5_μm_thick_by_direct_absorption_percent": 5.7}, "ground_state": {"method": "r²SCAN+rVV10", "program": "dft", "energy_above_hull_meV_per_atom": 27, "magnetic_order": "ferromagnetic", "kind_of_order_is_decided_in_this_method": false}, "notes_on_the_results": {"notes": ["Every transition is moved up by 1.32 eV, which makes the least direct gap 2.79 eV, as in HSE06. The band gap in HSE06 is 2.76 eV, and without phonons nothing is absorbed between the two.", "The transition across r²SCAN+rVV10's least direct gap, at the zone-boundary point k = (0.5, 0.5, −0.5), is forbidden or nearly so: its Kane energy 2|p|²/m is under 0.01 eV. No transition at that point up to 3.0 eV higher has a mean Kane energy of 1 eV.", "Some polarisation reaches 1 per μm at 2.85 eV, and at 3.06 eV all of them do, a spread of 0.21 eV. The first polarisation lies along b and the last at 12° from a, 90° apart.", "Up to 10 eV, the mean ε₂, smoothed by 0.1 eV, has 5 peaks, of which the lowest in energy and the most prominent are 1.0 at 3.4 eV, 1.7 at 6.2 eV, 1.6 at 7.3 eV and 5.4 at 9.2 eV.", "Sunlight (AM1.5G) offers 3.4 mA/cm² above the band gap of 2.76 eV, of which a film 500 nm thick on a mirror, with no reflection at its front, absorbs 2.5. With only the radiative loss of a perfect absorber with that gap, a film's efficiency would be 5.7%.", "The remaining notes are on the crystal's structure and ground state.", "The magnetic order is undecided, since the lowest states are too close to rank with confidence.", "The gap depends on the order: in r²SCAN+rVV10 and on the same k-points, another state, with opposed spins and no net moment, has a gap that is 0.06 eV wider."]}, "run_times": {"this_property": ["HSE06 single point with band energies, 2 runs (11 atoms, 30 k-points, bands at 6 k-points, spin-polarised): 2.3 to 4.5 min each on 16 vCPUs.", "PBEsol+U single point, 2 runs (11 atoms, 9 k-points, spin-polarised): 4 to 5 s each on 4 vCPUs (AMD EPYC).", "PBEsol+U search for the lowest filling of the orbitals (11 atoms, 9 k-points, spin-polarised, light settings): 10 s on 4 vCPUs (AMD EPYC).", "r²SCAN+rVV10 single point with independent-particle optics, 2 runs (11 atoms, 150 k-points, spin-polarised): 94 s (1 k-point for the optics, 40 empty bands) and 8.8 min (76 empty bands, k·p interpolation between the k-points) on 16 vCPUs (Intel Xeon).", "Together these used 4.6 vCPU-hours."]}}